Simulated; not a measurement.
{"series": "Impurities in place of the oxide's cation at interface 1, in a stack of amorphous HfO₂ between TaN(001) electrodes, by the element", "what_changes": "the element", "about": "These values are gathered from the members' own records, and the series may have further members that aren't given here. A pair of members is compared in the methods that have both. The methods disagree on it if two put it in opposite orders, each by more than any stated margin, and it's otherwise too close to tell if one is within that margin. Signs are counted likewise. A percentage is null where the mean size is within the margin. Agreement between methods doesn't show that they're right.", "quantities": [{"quantity": "the formation energy at the electrode's Fermi level, with atoms from their elements, in eV"}, {"quantity": "the shift of the electron barrier at the nearer interface, in eV", "methods_and_checks": ["Plane-wave PAW DFT, with waves that fade out about a cutoff of 510 eV and end at 561, a shifted 2×2×1 k-mesh and 0.2 eV of Gaussian smearing, extrapolated to none. The meta-GGA r²SCAN relaxed all the atoms, and so did the screened hybrid HSE06 for a defect that was put over 3.5 Å into the oxide. The other values, with the meta-GGA LAK's and the GGA PBEsol's, are single points on r²SCAN's structures. Each functional's last run had a search for lower electronic states, and a free spin unless a note says otherwise. A hybrid gives the oxide the widest gap of these, and is the least suited to the metal. Against 10 measured barriers for electrons, in stacks with stoichiometric interfaces, HSE06 was 1.34 eV off on average (42% of their size), mostly too low. That failed our check, as it did no better between like cases than predicting no change. Against 8 measured barriers for electrons, in stacks with oxidised interfaces, HSE06 was 0.80 eV off on average (25% of their size), mostly too low. That failed our check, as it did no better between like cases than predicting no change. A defect's shift of the barrier had the measured sign in 9 of 9 cases in HSE06, as a median over sites, though 7 of those medians were under 0.1 eV. No formation energy or size of a shift was checked. The cell is neutral, so any charge on the defect comes from the electrodes, whose Fermi level sets it. Every value is for this cell's 8.0 × 10¹³ defects per cm², with no correction to a lone defect. Inside the oxide that density favours smaller charges, lowers a positive defect's levels and raises a negative one's. No value has vibrations or temperature. The site lies 2.6 Å from the electrode's outer plane at interface 1, where Hf265 had six O and one N."], "agreement": {"margin": 0.02, "all methods": {"on_each_pair's_order": {"agree": 0, "disagree": 0, "too_close_to_tell": 1}}, "LAK against HSE06": {"on_each_pair's_order": {"agree": 0, "disagree": 0, "too_close_to_tell": 1}, "mean_difference": 0.02, "mean_absolute_difference_as_percent_of_the_mean_size": 19.0}, "r²SCAN against HSE06": {"on_each_pair's_order": {"agree": 0, "disagree": 0, "too_close_to_tell": 1}, "mean_difference": 0.045, "mean_absolute_difference_as_percent_of_the_mean_size": 42.9}, "PBEsol against HSE06": {"on_each_pair's_order": {"agree": 0, "disagree": 0, "too_close_to_tell": 1}, "mean_difference": 0.09, "mean_absolute_difference_as_percent_of_the_mean_size": 85.7}}}]}